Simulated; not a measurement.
{"formula": "LaSeF", "space_group": "Pnma", "property": "relaxed structure and formation energy", "method": {"name": "r²SCAN+rVV10", "program": "dft"}, "notes": ["A learned potential took the relaxation's first steps, and DFT finished it. No distortion of lower symmetry was looked for, except any that an order of spins or orbitals brings, so the crystal may be unstable against one.", "The hull is built from a list of measured and predicted phases of these elements, in the same method. Most of those were relaxed by a learned potential and then loosely by DFT, which in a few left the potential's cell as it was.", "The formation energy is relative to double hcp La, trigonal Se and F₂ molecules.", "The gap in r²SCAN+rVV10 is typically 20 to 30% too narrow, by our tests."], "structure": {"cell": {"a": 10.549, "b": 4.332, "c": 6.597}, "sites": [["La", "4c", 0.087, 0.25, 0.2321], ["Se", "4c", 0.3419, 0.25, 0.0385], ["F", "4c", 0.4538, 0.25, 0.5762]], "relaxed_in": "r²SCAN+rVV10", "before_relaxation": {"source": "a guess, made by putting other elements into another crystal's structure, and relaxing or resizing it with learned potentials", "space_group": "Pnma", "cell": {"a": 10.488, "b": 4.356, "c": 6.691}, "sites": [["La", "4c", 0.0845, 0.25, 0.2338], ["Se", "4c", 0.3391, 0.25, 0.0335], ["F", "4c", 0.4586, 0.25, 0.581]]}}, "values": {"formation_energy_eV_per_atom": -3.275, "energy_above_hull_meV_per_atom": 104, "cohesive_energy_eV_per_atom": 5.88, "band_gap_eV": 3.35, "gap_is_direct": false, "least_direct_gap_eV": 3.49, "density_g_per_cm3": 5.22, "volume_Å3_per_atom": 25.12, "magnetic_order": "none", "dimensions_of_bonding": 3, "is_polar": false, "nearest_neighbours_Å": {"La–F": 2.44, "La–Se": 2.98}, "neighbours": {"La": "3 F (2 at 2.44 and 1 at 2.47 Å) and 4 Se (1 at 2.98, 1 at 3.00 and 2 at 3.06 Å) [distorted LaF₃Se₄ pentagonal bipyramid]", "Se": "4 La (1 at 2.98, 1 at 3.00 and 2 at 3.06 Å)", "F": "3 La (2 at 2.44 and 1 at 2.47 Å)"}, "lowest_mixture_of_other_formulas": [{"formula": "La2SeF4", "space_group": "R-3m", "share_of_atoms": 0.583, "formation_energy_eV_per_atom": -4.071, "structure_is_by_analogy": true}, {"formula": "La2Se3", "space_group": "Pnma", "share_of_atoms": 0.417, "formation_energy_eV_per_atom": -2.356, "structure_is_by_analogy": true}], "energy_above_that_mixture_meV_per_atom": 81}, "measured": ["Measured on LaSeF (P4/nmm): band gap 2.2 eV.", "Measured on LaSeF (P4/nmm): band gap 2.3 eV (powder, diffuse reflectance)."], "notes_on_the_results": {"notes": ["Through its 4 Se and 3 F, La shares edges with 6 La, and corners with 6 La.", "The crystal lies 104 meV per atom above another structure of this formula, one from the Materials Project in space group P6_3/mmc. That structure has a formation energy of −3.380 eV per atom and 21.0 Å³ per atom, and is listed with 6 atoms in its primitive cell. On its own mesh of k-points, that structure's gap is 2.1 eV in r²SCAN+rVV10.", "The relaxed crystal is itself among the listed phases, one built by analogy with a form of HoSeF.", "No moments survive from a start with parallel spins.", "The band gap is indirect, from a point near k = (0.22, 0.14, 0) to a point near k = (0, 0.43, 0). The least direct gap lies at a point near k = (0, 0.43, 0.38). Here k is in the reciprocal axes of the conventional cell."], "on_the_method": {"known_error": "On compounds with a large volume per atom in our tests, it missed measured formation enthalpies by 0.06 eV per atom and volumes by 1.7% on average. Its competing phases and elements may have used any of our builds. Put on one zero, their energies agreed within 0.13 meV per atom in nine of ten, but about one magnetic run in fifty ended in another state."}}, "run_times": {"relaxation_and_ground_state": ["The learned potential PET-MAD, first guess at the structure, which DFT may not use (12 atoms): 12 s on 4 vCPUs (AMD EPYC).", "r²SCAN+rVV10 single point, 2 runs (12 atoms): 15 s (126 k-points) and 17 s (36 k-points, spin-polarised) on 4 vCPUs (AMD EPYC).", "r²SCAN+rVV10 relaxation (12 atoms, 36 k-points, 6 steps): 20 s on 4 vCPUs (AMD EPYC).", "r²SCAN+rVV10 single point with band energies (12 atoms, 36 k-points, bands at 69 k-points): 10 s on 16 vCPUs (AMD EPYC).", "r²SCAN+rVV10 single point with band energies, 3 runs (12 atoms, 36 k-points): from 7 s (bands at 17 k-points) to 17 s (bands at 33 k-points) on 4 vCPUs (AMD EPYC), summing to 33 s.", "Together these used 9.1 vCPU-minutes."]}}